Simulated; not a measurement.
{"formula": "RuP2", "space_group": "Pnnm", "property": "a U for most anions' p and metals' d shells, and the gap", "method": {"name": "ACBN0, starting from the crystal as relaxed in r²SCAN", "program": "Octopus 16.4; Quantum ESPRESSO 7.5", "run_in": "PBEsol+U by ACBN0", "as_run": ["Octopus calculated a U, less its J, for each shell below, from its own orbitals and occupations by ACBN0, self-consistently in PBEsol, without spin or spin–orbit coupling and with no atom moved."], "by_quantity": ["band gap: PBEsol with ACBN0's U's"], "in_general": "ACBN0 gives most anions' p shells and most metals' filled or filling d shells a U, from their Hartree–Fock energy, self-consistently in PBEsol without spin–orbit coupling. Its orbitals aren't orthogonalised, which can change gaps by 1 eV. A magnet starts from its ground state's order, and its orbitals' states aren't searched. On 67 crystals, four magnetic, our tests missed measured gaps by 0.5 eV on average, and by up to 2.4. Octopus calculates the U's and the bands, and Quantum ESPRESSO checks the gap with the same U's. Our own scripts read the gaps from them."}, "notes": ["Octopus calculated a U, less its J, for each shell below, from its own orbitals and occupations by ACBN0, self-consistently in PBEsol, without spin or spin–orbit coupling and with no atom moved.", "Hubbard U: Ru 4d 3.84 and P 3p 2.89 eV. No other shell gets one. A state counts towards a U by its share on that shell, so the U is smaller, often by half, where the shell's band mixes with another.", "The band edges were sought on the k-mesh, and at the ground state's own edges and nearest valleys."], "structure": {"cell": {"a": 5.116, "b": 5.902, "c": 2.896}, "sites": [["Ru", "2a", 0, 0, 0], ["P", "4g", 0.1628, 0.3736, 0]], "relaxed_in": "r²SCAN", "starting_structure": "a measured one from the Crystallography Open Database"}, "values": {"band_gap_by_ACBN0_in_eV": 0.53, "mean_U_of_the_most_electronegative_anion's_p_shell_by_ACBN0_in_eV": 2.9}, "notes_on_the_results": {"notes": ["Band gap: those U's give 0.53 eV (Quantum ESPRESSO, which checks it, gives 0.52 eV). It is indirect, and the least direct one is 1.29 eV. In plain PBEsol, on the same structure, the gap is 0.47 eV."]}, "run_times": {"this_calculation": ["Octopus, PBEsol ACBN0 self-consistent DFT+U ground state with a second run without U (6 atoms, 96 k-points, 18×30×36 real-space grid): 5.2 min on 16 vCPUs (Intel Xeon)."]}}